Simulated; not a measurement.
{"formula": "Li4BaAs2", "space_group": "R-3m", "property": "spin–orbit splittings at the band edges", "method": {"name": "r²SCAN with spin–orbit coupling", "program": "dft", "known_error": "In our tests on 11 semiconductors with no atom heavier than tellurium, r²SCAN's split-off energies were typically 5% under the measured ones (in Carrier and Wei, arXiv:cond-mat/0403409), while its gaps are usually too narrow, and its spin splittings have had only one test against measurement (Sakano et al., arXiv:1205.3005)."}, "notes": ["The bands, and so the gap, were made self-consistent with spin–orbit coupling, with no atom moved.", "The crystal has an inversion, which with time reversal keeps every level twofold, so no band's spins are split.", "Coordinates of k are in the reciprocal axes of the conventional cell."], "structure": {"cell": {"a": 4.472, "c": 25.068}, "sites": [["Li", "6c", 0, 0, 0.1384], ["Li", "6c", 0, 0, 0.4344], ["Ba", "3a", 0, 0, 0], ["As", "6c", 0, 0, 0.2428]], "relaxed_in": "r²SCAN", "starting_structure": "a calculated one, made by putting other elements into a structure from the Materials Project or the Crystallography Open Database and relaxing it with the learned potential PET-OMat"}, "values": {"r²SCAN_gap_without_the_coupling_eV": 1.02, "r²SCAN_gap_with_the_coupling_eV": 0.93, "valence_top_at": "Γ", "conduction_bottom_at": "zone-boundary point k = (0, 0.5, 1)", "valence_split_off_energy_eV": 0.27, "valence_spin_splitting_meV": 0, "valence_spin_splitting_coefficient_α_eV_Å": 0, "conduction_spin_splitting_meV": 0, "conduction_spin_splitting_coefficient_α_eV_Å": 0}, "ground_state": {"method": "r²SCAN", "program": "dft", "energy_above_hull_meV_per_atom": 0, "magnetic_order": "none"}, "notes_on_the_results": {"notes": ["Without the coupling, the valence edge at Γ has three levels within 256 meV. With it, the second pair of levels there lies 107 meV lower than the first, and the third 411 meV lower. That fits one threefold level which the crystal field has split, with a split-off energy of 265 meV, though the levels' orbitals weren't examined.", "Without the coupling, the conduction edge isn't a threefold level that lies clear of the other bands, so it gets no split-off energy.", "The remaining notes are on the crystal's structure and ground state.", "At its size, the gap in r²SCAN is typically 20 to 40% too narrow, by our tests, and can be under half the real one."]}, "run_times": {"this_property": ["r²SCAN+SOC single point with band energies (7 atoms, 64 k-points, with a search for the band edges over many further k-points): 10 s on 16 vCPUs (Intel Xeon)."]}}